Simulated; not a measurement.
{"formula": "Co2As2O7", "space_group": "C2/m", "property": "surface energy and band edges", "of": {"face": "(0 1 0)", "termination": "Co, with 2 O at 0.23 Å beneath it as cut"}, "method": {"name": "r²SCAN+U (U = 2.3 eV on Co) on a slab", "program": "dft"}, "notes": ["The cut breaks 12.9 Co–O (2.07 Å) bonds per nm², for the two new faces together.", "In the slab, the orbitals that have a U started from the crystal's own filling. The free atoms were slightly shaken. The outer ions' other fillings weren't searched, and one may lie lower.", "The slab is bare and stoichiometric. A learned potential (PET-OMat) chose its cut and starting positions, from which r²SCAN+U relaxed it, with its middle held.", "The remaining notes are on the crystal's structure and ground state.", "A real form can lie above another if it is made at high pressure or temperature. DFT can also misrank two forms, as r²SCAN puts rutile above anatase, and hcp Co above bcc.", "In our tests on oxides, the gap in r²SCAN with a U missed measured ones by 0.5 eV on average, and was about as often too wide as too narrow.", "r²SCAN+U can choose the wrong magnetic order, or give one to a crystal that really has none."], "caution": "Some of these results are doubtful; see the notes after them.", "values": {"surface_energy_J_per_m2": null, "ionisation_energy_eV": null, "electron_affinity_eV": null}, "structure": {"cell": {"a": 6.603, "b": 8.509, "c": 4.791, "beta": 102.37}, "sites": [["Co", "4g", 0, 0.3079, 0], ["As", "4i", 0.235, 0, 0.4045], ["O", "2c", 0, 0, 0.5], ["O", "4i", 0.399, 0, 0.726], ["O", "8j", 0.2371, 0.1649, 0.2132]], "relaxed_in": "r²SCAN+U (U = 2.3 eV on Co)", "starting_structure": "a calculated one from the Materials Project", "slab": {"atoms": 66, "thickness_A": 12.8, "surface_cell": {"a": 6.6, "b": 9.58, "gamma": 77.6}}}, "ground_state": {"method": "r²SCAN+U", "program": "dft", "energy_above_hull_meV_per_atom": 22, "magnetic_order": "antiferromagnetic"}, "notes_on_the_results": {"notes": ["The slab, or the cell that it's set against, may not have kept the crystal's state of spins and orbitals. So its figures are unreliable, and none is given as a value.", "The remaining notes are on the crystal's structure and ground state.", "Another structure of this formula, a measured one (COD 2104872) in space group P-1, lies 8 meV per atom below the crystal."], "on_the_method": {"known_error": "None applies, since it gives no value."}}, "run_times": {"this_property": ["The learned potential PET-OMat, first guess at the structure, which DFT may not use (22 atoms): 12 s on 4 vCPUs (AMD EPYC).", "The learned potential PET-OMat, screening and relaxations of candidate slabs, 4 runs: from 2.6 min (at most 96 atoms, 1 face) to 12 min (at most 96 atoms, 10 faces) on 16 vCPUs (AMD EPYC), summing to 28 min.", "r²SCAN+U relaxation in a fixed cell, 6 runs (spin-polarised): from 96 s (22 atoms, 60 k-points, 9 steps) to 15 min (88 atoms, 6 k-points, cell with vacuum, 8 steps) on 16 vCPUs (AMD EPYC), summing to 36 min.", "r²SCAN+U single point, 6 runs (spin-polarised): from 16 s (22 atoms, 72 k-points) to 2.4 min (88 atoms, 12 k-points, cell with vacuum) on 16 vCPUs (AMD EPYC), summing to 6.0 min.", "r²SCAN+U single point with band energies (22 atoms, 30 k-points, bands at 1 k-point, spin-polarised): 16 s on 4 vCPUs (AMD EPYC).", "HSE06 single point with band energies (22 atoms, 30 k-points, bands at 1 k-point, spin-polarised): 52 s on 16 vCPUs (AMD EPYC).", "Together these used 19 vCPU-hours.", "These runs were for 3 cuts of its faces together."]}}